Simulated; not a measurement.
{"formula": "Li7N2Br", "space_group": "Cmmm", "property": "electric field gradients and quadrupole couplings", "method": {"name": "r²SCAN", "program": "dft", "known_error": "In our tests on 74 crystals, 83 quadrupole couplings of various elements lay typically 10% from the measured ones, and within 25% four times in five, though small ones can be far off."}, "notes": ["The gradients are for atoms at rest. Vzz is the tensor's principal value of largest size. A coupling is the size of eQVzz/h, for the isotope's tabulated quadrupole moment Q (Stone, IAEA, INDC(NDS)-0833, 2021). A site's number counts its element's sites in the structure's order.", "The remaining notes are on the crystal's structure and ground state.", "The gap in r²SCAN is typically 20 to 30% too narrow, by our tests."], "values": {"sites": {"Li1": {"Vzz_1e21_V_per_m2": -0.78, "asymmetry": 0.14, "isotope": "7Li", "quadrupole_coupling_size_MHz": 0.753, "highest_NQR_line_MHz": 0.378}, "Li2": {"Vzz_1e21_V_per_m2": -0.76, "asymmetry": 0.01, "isotope": "7Li", "quadrupole_coupling_size_MHz": 0.736, "highest_NQR_line_MHz": 0.368}, "Li3": {"Vzz_1e21_V_per_m2": -0.5, "asymmetry": 0.09, "isotope": "7Li", "quadrupole_coupling_size_MHz": 0.484, "highest_NQR_line_MHz": 0.242}, "N": {"Vzz_1e21_V_per_m2": -0.4, "asymmetry": 0.65, "isotope": "14N", "quadrupole_coupling_size_MHz": 0.196, "highest_NQR_line_MHz": 0.179}, "Br": {"Vzz_1e21_V_per_m2": 5.2, "asymmetry": 0.15, "Vzz_axis": "along c", "isotope": "79Br", "quadrupole_coupling_size_MHz": 38.8, "highest_NQR_line_MHz": 19.5}}}, "structure": {"cell": {"a": 6.413, "b": 10.597, "c": 3.849}, "sites": [["Li", "2a", 0, 0, 0], ["Li", "4j", 0, 0.1876, 0.5], ["Li", "8p", 0.1911, 0.3423, 0], ["N", "4i", 0, 0.1863, 0], ["Br", "2c", 0.5, 0, 0.5]], "relaxed_in": "r²SCAN", "starting_structure": "a calculated one from the Alexandria database"}, "ground_state": {"method": "r²SCAN", "program": "dft", "energy_above_hull_meV_per_atom": 4, "magnetic_order": "none"}, "notes_on_the_results": {"notes": ["By Löwdin's projections, Br's p orbital along the axis of Vzz holds 1.87 electrons, and the two across it 1.89 each on average. These counts move charge from anions to cations, so they compare only between sites with like neighbours, and to about 0.03 electron. In our tests an imbalance of under 0.2 electron followed the gradient poorly."]}, "run_times": {"this_property": ["r²SCAN single point with electric field gradients (10 atoms, 288 k-points): 6 s on 4 vCPUs (Intel Xeon).", "r²SCAN single point (10 atoms, 288 k-points): 12 s on 4 vCPUs (Intel Xeon).", "Together these used 72 vCPU-seconds."]}}